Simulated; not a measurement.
{"formula": "LiNd2IrO6", "space_group": "P2_1/c", "property": "magnetic ground state among collinear orders", "method": {"name": "r²SCAN", "program": "our DFT code", "known_error": "On insulators without a U in our tests, it told rightly whether a magnet has a net moment or is an antiferromagnet in 124 of 135, missed measured ordered moments by 0.4 μB on average, and gave an order to 9 of 22 that really have none. Its competing phases and elements may have used one too. Put on one zero, their energies agreed within 0.13 meV per atom in nine of ten, but about one magnetic run in fifty ended in another state."}, "notes": ["The moments are spins alone, and a site's is that within a sphere whose radius is about 0.4 of its atom's shortest bond. That holds only a third to three quarters of a 4d or 5d ion's spin.", "A label such as O1 counts that element's sites, in the structure's order.", "The values with spin–orbit coupling rest on a further run, with no atom moved and the spins started along c. All the others leave it out. That run, and the one without it on the same k-points, are VASP's in r²SCAN, since our DFT code can't add it with our PAW files that hold 4f electrons in the core. VASP's hold them there too.", "Nd is calculated as trivalent, with its 4f electrons held in the core, so their moment and levels are left out. Its PAW file is pslibrary's, regenerated with an added f projector that was set by agreement with VASP.", "The ground state's band edges weren't searched for again with spin–orbit coupling, so its gap with that may be too wide. The ground state's two gaps alone don't show whether spin–orbit coupling has inverted the bands.", "The ground state's values with spin–orbit coupling are our DFT code's without it, plus the changes that VASP finds in r²SCAN, since our DFT code can't add it with our PAW files that hold 4f electrons in the core.", "The magnetic orders were compared without spin–orbit coupling, which is strong on Ir, and can change which is lowest."], "caution": "Some of these results are doubtful; see the notes after them.", "values": {"magnetic_order_without_4f_moments": "antiferromagnetic", "kind_of_order_is_decided_in_this_method": true, "net_moment_without_4f_moments_μB_per_formula_unit": 0.0, "site_moments_without_4f_moments_μB": {"Ir": [0.8, -0.8], "O1": [0.07, -0.07], "O2": [0.18, -0.18], "O3": [0.06, -0.06]}, "with_spin_orbit": {"sizes_of_spin_moments_without_4f_moments_μB": {"Ir": 0.71, "O": {"from": 0.05, "to": 0.17}}}, "without_it_on_the_same_k_points": {"sizes_of_spin_moments_without_4f_moments_μB": {"Ir": 0.81, "O": {"from": 0.06, "to": 0.19}}}, "list_of_orders": [{"order": "the ground state's order (spins opposed in none of the Ir–Ir pairs at 5.40 Å, half at 5.48 Å and all at 5.73 Å)", "energy_meV_per_magnetic_atom": -4.1}, {"order": "spins opposed in all of the Ir–Ir pairs at 5.40 Å, half at 5.48 Å and all at 5.73 Å", "energy_meV_per_magnetic_atom": -2.0}, {"order": "parallel spins", "energy_meV_per_magnetic_atom": 0}, {"order": "spins opposed in all of the Ir–Ir pairs at 5.40 Å, all at 5.48 Å and none at 5.73 Å", "energy_meV_per_magnetic_atom": 1.6}]}, "structure": {"cell": {"a": 5.4, "b": 5.726, "c": 9.342, "beta": 123.53}, "sites": [["Li", "2a", 0, 0, 0], ["Nd", "4e", 0.2296, 0.0693, 0.7457], ["Ir", "2d", 0.5, 0, 0.5], ["O", "4e", 0.1523, 0.1906, 0.4515], ["O", "4e", 0.2747, 0.7162, 0.4527], ["O", "4e", 0.3421, 0.0261, 0.2514]], "relaxed_in": "r²SCAN", "starting_structure": "a measured one from the Crystallography Open Database"}, "ground_state": {"method": "r²SCAN", "program": "our DFT code", "energy_above_hull_meV_per_atom": 0}, "notes_on_the_results": {"notes": ["By their coarse meshes of k-points, the list's energies can be several meV off.", "Spins are parallel out to 5.40 Å, and opposed in half of the Ir–Ir pairs at 5.48 Å and in half at 5.60 Å. The spins form (010) layers 2.9 Å apart, two up and two down.", "This is the lowest state found from nine collinear starts. The list's distances and energies, per Ir, are from rougher runs with fewer k-points, on the structure relaxed from parallel spins. With the two compared states relaxed and with the full k-points, this state lies 4.5 meV per Ir below parallel spins. The list leaves out further states, from +6.5 up.", "Without a U, the gap in r²SCAN of a compound with moments on an open d shell can be several times too narrow.", "By the formula's charges, its Ir has four 5d electrons, and in an octahedron spin–orbit coupling usually leaves such an ion with no moment (J = 0). So the real crystal may well have no moments on Ir, and no order of them. In our tests K₂OsBr₆ and Ba₂YIrO₆ kept their moments even with the coupling, though both are really non-magnetic (Warzanowski et al., doi:10.1103/PhysRevB.108.125120, 2023; and Hammerath et al., arXiv:1707.06027, 2017)."]}}